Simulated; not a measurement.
{"formula": "Sr2CaWO6", "space_group": "Fm-3m", "property": "phonon spectrum", "method": {"name": "harmonic phonons by finite displacements in r²SCAN", "program": "Our DFT code for the forces and phonopy 4.13 for the interpolation, with our own scripts for the force constants and sums", "known_error": "In our tests of r²SCAN, 11 of 136 crystals with a measured structure had an imaginary mode, and in 7 crystals whose lowest mode was at 20i to 73i cm⁻¹, VASP's lay within 9 cm⁻¹ of it."}, "notes": ["The force constants are from frozen waves at 6 distinct wavevectors, on a superlattice that is at least 16 Å across.", "The LO–TO splitting is from Born charges and ε∞ found by perturbation theory in our DFT code with r²SCAN.", "The zone's boundary is listed only where a wave doubles the cell.", "The dispersion's lines are in the reciprocal axes of the conventional cell, and run from Γ up to the wave that doubles the primitive cell. A point with * is interpolated, which is least sure for the lowest branches, and can make a real mode imaginary. At ζ = 0 the longitudinal modes have their shift for that direction.", "A negative frequency is an imaginary one.", "The values leave out spin–orbit coupling.", "The remaining notes are on the crystal's structure and ground state.", "In a wide-gap oxide of Ti, V, Nb, Ta, Mo or W, the gap in r²SCAN is typically 0 to 15% below the measured edge of absorption, by our tests."], "caution": "Some of these results are doubtful; see the notes after them.", "structure": {"cell": {"a": 8.262}, "sites": [["Sr", "8c", 0.25, 0.25, 0.25], ["Ca", "4a", 0, 0, 0], ["W", "4b", 0.5, 0.5, 0.5], ["O", "24e", 0.2687, 0, 0]], "relaxed_in": "r²SCAN", "starting_structure": "a calculated one from the Materials Project"}, "values": {"has_imaginary_modes": true, "most_imaginary_frequency_cm-1": -184, "most_imaginary_at": "Γ", "highest_frequency_cm-1": 885, "optical_frequencies_at_gamma_cm-1": [-184, -184, -184, -41, -41, -41, 73, 73, 73, 102, 102, 102, 237, 237, 237, 327, 327, 327, 406, 406, 406, 644, 644, 644, 646, 646, 885], "frequencies_at_zone_boundary_cm-1": {"X": [-174, -51, -51, -30, -30, 52, 63, 63, 108, 120, 120, 142, 146, 146, 160, 256, 256, 271, 359, 359, 362, 362, 415, 425, 640, 640, 650, 652, 778, 874], "L": [-131, -113, -113, -40, -31, -31, 50, 62, 62, 68, 68, 100, 147, 185, 185, 293, 293, 303, 303, 307, 381, 381, 381, 427, 626, 626, 667, 667, 803, 880]}, "dispersion_cm-1": {"(ζ, 0, 0)": {"ζ = 0": [-184, -184, -184, -41, -41, 0, 0, 0, 73, 73, 73, 102, 102, 102, 122, 237, 237, 327, 327, 327, 377, 406, 406, 406, 644, 644, 646, 646, 792, 885], "ζ = 1/2": [-179, -127, -127, -39, -39, 42, 42, 63, 63, 64, 106, 136, 142, 142, 146, 251, 251, 288, 333, 333, 392, 392, 394, 415, 642, 642, 649, 650, 788, 881], "ζ = 1": [-174, -51, -51, -30, -30, 52, 63, 63, 108, 120, 120, 142, 146, 146, 160, 256, 256, 271, 359, 359, 362, 362, 415, 425, 640, 640, 650, 652, 778, 874]}, "(ζ, ζ, 0)": {"ζ = 0": [-184, -184, -184, -41, -41, 0, 0, 0, 73, 73, 73, 102, 102, 102, 122, 237, 237, 327, 327, 327, 377, 406, 406, 406, 644, 644, 646, 646, 792, 885], "ζ = 1/2": [-135, -119, -113, -33, 18, 44, 52, 52, 61, 82, 88, 124, 139, 167, 198, 260, 273, 307, 312, 337, 357, 384, 412, 416, 626, 643, 651, 667, 795, 879], "ζ = 1": [-174, -51, -51, -30, -30, 52, 63, 63, 108, 120, 120, 142, 146, 146, 160, 256, 256, 271, 359, 359, 362, 362, 415, 425, 640, 640, 650, 652, 778, 874]}, "(ζ, ζ, ζ)": {"ζ = 0": [-184, -184, -184, -41, -41, 0, 0, 0, 73, 73, 73, 102, 102, 102, 122, 237, 237, 327, 327, 327, 377, 406, 406, 406, 644, 644, 646, 646, 792, 885], "ζ = 1/4*": [-164, -154, -154, -28, -28, 55, 57, 57, 63, 63, 79, 93, 121, 154, 154, 259, 259, 317, 317, 319, 379, 396, 396, 417, 638, 638, 654, 654, 795, 883], "ζ = 1/2": [-131, -113, -113, -40, -31, -31, 50, 62, 62, 68, 68, 100, 147, 185, 185, 293, 293, 303, 303, 307, 381, 381, 381, 427, 626, 626, 667, 667, 803, 880]}}, "density_of_states": {"bin_width_cm-1": 50, "percent_of_modes": [6, 13, 9, 6, 0, 8, 8, 7, 6, 0, 0, 0, 7, 6, 0, 3, 0, 3], "percent_imaginary": 15.9}, "mean_frequency_cm-1": null, "zero_point_energy_meV_per_atom": null, "vibrational_entropy_J_per_K_mol_atoms": null, "isochoric_heat_capacity_J_per_K_mol_atoms": null}, "measured": ["Measured on Sr2CaWO6 (P21/c): highest zone-centre phonon 818 cm⁻¹ (powder, Raman)."], "ground_state": {"method": "r²SCAN", "program": "our DFT code", "energy_above_hull_meV_per_atom": 68, "magnetic_order": "none"}, "notes_on_the_results": {"notes": ["There are imaginary modes at 6 of the 6 wavevectors that were calculated. The lowest calculated mode is 184i cm⁻¹ at Γ. It has 100% of its kinetic energy on O. O moves furthest. So the crystal would distort at 0 K, unless zero-point motion prevents it. Heat can make such a structure stable, which harmonic phonons can't show.", "The optical frequencies at Γ are without the shift of the longitudinal modes, which takes none above the highest.", "The sums over the modes don't count as values, since they need every mode to be real. With every imaginary mode, which is 15.9% of all, taken as a real one of the same size, the sums over the zone give a mean frequency of 291 cm⁻¹, a zero-point energy of 54.2 meV per atom, and at 298 K an entropy of 30.1 and a heat capacity of 20.3 J/(K·mol of atoms). The lowest gap in the spectrum runs from 200 to 237 cm⁻¹.", "The remaining notes are on the crystal's structure and ground state.", "The crystal lies 68 meV per atom above another structure of this formula, a measured one (COD 2104688) in space group P2_1/c."]}, "run_times": {"this_property": ["Our DFT code, r²SCAN single point, 5 runs (10 atoms, 128 k-points): 5 to 15 s each on 4 vCPUs (AMD EPYC), summing to 63 s.", "Our DFT code, r²SCAN single point, 20 runs: from 9 s (20 atoms, 64 k-points) to 25 s (40 atoms, 32 k-points) on 16 vCPUs (AMD EPYC), summing to 5.8 min.", "Our DFT code, r²SCAN DFPT permittivity and Born charges with their ground state (10 atoms, 4×4×4 k-mesh, further k-points of its own for the field's response): 10 s on 4 vCPUs (AMD EPYC).", "phonopy, phonon spectrum and thermal properties from given force constants (10 atoms): 2 s on 4 vCPUs (AMD EPYC).", "phonopy, phonon density of states from given force constants (10 atoms): 2 s on 4 vCPUs (AMD EPYC).", "phonopy, phonon dispersion from given force constants (10 atoms): 1 s on 4 vCPUs (AMD EPYC).", "Together these used 99 vCPU-minutes."]}}